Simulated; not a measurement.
{"formula": "KNp(AsO4)2", "space_group": "C2/m", "property": "refractive index and optical absorption", "method": {"name": "r²SCAN by independent particles, moved to HSE06's gap, without excitons, local fields, phonons or spin–orbit coupling", "program": "dft", "known_error": "We have no test on magnets, and in our tests on 54 other crystals with direct gaps over 1.2 eV, it missed the refractive index measured below the gap by 3% on average."}, "notes": ["Spin–orbit coupling, which is left out, splits a partly filled f shell, and may change the gap and this spectrum markedly.", "The onsets share the error of HSE06's gap. We have no test on such magnets, and in our tests on four magnetic dioxides of actinides HSE06 missed the measured gap by 0.3 eV on average.", "Coordinates of k are in the reciprocal axes of the conventional cell.", "The remaining notes are on the crystal's structure and ground state.", "A partly filled 5f shell has several states in r²SCAN, and a calculation can end in one that is up to 0.1 eV per atom above the lowest, with another gap and another ranking of the magnetic orders. An order of the 5f electrons can distort a crystal far more here than it really does: in our tests it strained a cubic one by 3.5%.", "The ground state's moments on neptunium are the spins alone, without the orbital moments that spin–orbit coupling brings. The real moments on neptunium, and their order, may be quite different, or they may vanish.", "r²SCAN puts the filled 5f levels of neptunium too high and the empty ones too low, so the real gap may be much wider than r²SCAN's, as it was by 1.5 to 2 eV in our tests of three dioxides.", "With spin–orbit coupling a gap in r²SCAN is usually too narrow, so it needn't be nearer the real one than the gap without.", "r²SCAN can choose the wrong magnetic order, or give one to a crystal that really has none."], "caution": "Some of these results are doubtful; see the notes after them.", "values": {"refractive_index_at_long_wavelengths": 1.79, "electronic_permittivity": 3.2, "refractive_index_at_589_nm": 1.85, "refractive_index_at_589_nm_by_polarisation": {"at 34° from a": 1.81, "along b": 1.82, "at 35° from c": 1.9}, "birefringence_at_long_wavelengths": 0.084, "birefringence_at_589_nm": 0.09, "abbe_number": 15, "onset_of_direct_absorption_at_1_per_μm_eV": 2.98, "onset_above_band_gap_eV": 0.03, "onset_of_direct_absorption_at_10_per_μm_eV": 3.25, "direct_absorption_at_589_nm_per_μm": 0, "efficiency_of_an_ideal_solar_cell_0.5_μm_thick_by_direct_absorption_percent": 4.3}, "structure": {"cell": {"a": 9.816, "b": 5.593, "c": 7.619, "beta": 91.45}, "sites": [["K", "2a", 0, 0, 0], ["Np", "2c", 0, 0, 0.5], ["As", "4i", 0.3253, 0, 0.2409], ["O", "4i", 0.1621, 0, 0.309], ["O", "4i", 0.3401, 0, 0.0291], ["O", "8j", 0.0977, 0.2579, 0.6583]], "relaxed_in": "r²SCAN", "starting_structure": "a calculated one from the Alexandria database"}, "ground_state": {"method": "r²SCAN", "program": "dft", "energy_above_hull_meV_per_atom": 42, "magnetic_order": "ferromagnetic", "kind_of_order_is_decided_in_this_method": false}, "notes_on_the_results": {"notes": ["Every transition is moved up by 1.95 eV, which makes the least direct gap 2.98 eV, as in HSE06. The band gap in HSE06 is 2.96 eV, and without phonons nothing is absorbed between the two.", "The transition across r²SCAN's least direct gap, at a point near k = (0, 0.47, 0), is weak: its Kane energy 2|p|²/m is 0.04 eV, as a mean over polarisations. No transition at that point up to 3.0 eV higher has a mean Kane energy of 1 eV.", "Some polarisation reaches 1 per μm at 2.98 eV, and at 3.59 eV all of them do, a spread of 0.61 eV. The first polarisation lies along a and the last along c, 89° apart. In between, the strongest absorption falls back to 1.2 per μm, at 3.44 eV.", "Up to 10 eV, the mean ε₂, smoothed by 0.1 eV, has 5 peaks, of which the lowest in energy and the most prominent are 0.64 at 3.2 eV, 2.0 at 5.6 eV, 1.9 at 6.6 eV and 2.6 at 9.7 eV.", "Sunlight (AM1.5G) offers 2.1 mA/cm² above the band gap of 2.96 eV, of which a film 500 nm thick on a mirror, with no reflection at its front, absorbs 1.8. With only the radiative loss of a perfect absorber with that gap, a film's efficiency would be 4.3%. That is as uncertain as the absorption near the edge.", "The shift exceeds the gap that it corrects, so the strength of the absorption near the edge is uncertain. Where that absorption is strong, the index is uncertain too, even at long wavelengths. In a magnet one shift for all transitions is crude, and those within an ion's own shell, which colour many such crystals, are missing. With Np, spin–orbit coupling could lower the edge by anything from almost nothing to about 1.2 eV, and no value from this spectrum is corrected for that. If p, d or f levels of Np form a band edge, spin–orbit coupling mixes them, which can brighten a weak or forbidden transition, though not one that parity forbids, and can shrink the spread between polarisations. r²SCAN misplaces the f levels of Np, so the transitions from or to them are unreliable.", "The remaining notes are on the crystal's structure and ground state.", "The crystal's relaxation began in space group P-3m1 with 12 atoms in the primitive cell, and didn't keep that symmetry.", "The magnetic order is undecided, since the lowest states are too close to rank with confidence."]}, "run_times": {"this_property": ["HSE06 single point with band energies, 2 runs (12 atoms, 36 k-points, bands at 6 k-points, spin-polarised): 2.5 to 4.5 min each on 16 vCPUs (Intel Xeon).", "PBEsol+U single point, 2 runs (12 atoms, 18 k-points, spin-polarised): 11 to 15 s each on 4 vCPUs (Intel Xeon).", "PBEsol+U search for the lowest filling of the orbitals (12 atoms, 18 k-points, spin-polarised, light settings): 62 s on 4 vCPUs (Intel Xeon).", "r²SCAN single point with independent-particle optics, 2 runs (12 atoms, 180 k-points, spin-polarised): 34 s (1 k-point for the optics, 29 empty bands) and 3.4 min (55 empty bands, k·p interpolation between the k-points) on 16 vCPUs (Intel Xeon).", "Together these used 3.0 vCPU-hours."]}}